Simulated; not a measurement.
{"formula": "Sr3Cu8Zn3", "space_group": "Immm", "property": "plasma frequency and Fermi velocity", "method": {"name": "r²SCAN", "program": "The DFT code and BoltzTraP2 26.3.1", "known_error": "In our tests on 28 metals, its plasma frequencies missed the measured ones by 13% in the median and were mostly too high, most of all in the magnets Fe and FeSn, at 1.7 and 2.6 times the measured."}, "notes": ["BoltzTraP2 interpolated the bands from 6538 irreducible k-points. The sums over the Fermi surface are at 300 K, without spin–orbit coupling. The plasma frequency is Drude's, unscreened. All electrons are taken to have one mean free path λ, which isn't calculated. Correlations that make electrons heavier are left out."], "values": {"plasma_frequency_eV": 4.29, "rms_fermi_velocity_1e5_m_per_s": 5.66, "resistivity_times_mean_free_path_1e-16_ohm_m2": 16.5, "lowest_plasma_frequency_eV": 2.45, "highest_plasma_frequency_eV": 5.53, "resistivity_times_mean_free_path_along_best_axis_1e-16_ohm_m2": 10.7, "resistivity_times_mean_free_path_along_worst_axis_1e-16_ohm_m2": 39.4}, "structure": {"cell": {"a": 4.179, "b": 10.07, "c": 12.447}, "sites": [["Sr", "2a", 0, 0, 0], ["Sr", "4i", 0, 0, 0.2964], ["Cu", "8l", 0, 0.2853, 0.1059], ["Cu", "8l", 0, 0.291, 0.3042], ["Zn", "2d", 0.5, 0, 0.5], ["Zn", "4h", 0, 0.2292, 0.5]], "relaxed_in": "r²SCAN", "starting_structure": "a calculated one from the Alexandria database"}, "ground_state": {"method": "r²SCAN", "program": "dft", "energy_above_hull_meV_per_atom": 52, "magnetic_order": "none"}, "notes_on_the_results": {"notes": ["The plasma frequency is 5.53 eV along a, 4.31 along c and 2.45 along b, with a root mean square of 4.29. On their own k-mesh, these sums have 0.41 states per eV and atom at the Fermi level.", "The resistivity times λ is 10.7 × 10⁻¹⁶ Ω m² along a, 16.0 along c and 39.4 along b, with a harmonic mean of 16.5."]}, "run_times": {"this_property": ["r²SCAN single point with band energies, 23 runs (14 atoms, 160 k-points): from 18 s (bands at 451 k-points) to 81 s (bands at 598 k-points) on 16 vCPUs, summing to 16 min.", "BoltzTraP2, band interpolation and Boltzmann transport, 5 runs (14 atoms): from 6 s (8 bands, 60 irreducible k-points) to 47 s (9 bands, 2,392 irreducible k-points) on 4 vCPUs (AMD EPYC), summing to 79 s.", "BoltzTraP2, band interpolation and Boltzmann transport (14 atoms, 9 bands, 6,538 irreducible k-points): 2.7 min on 32 vCPUs (AMD EPYC).", "Together these used 5.7 vCPU-hours."]}}